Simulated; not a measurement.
{"formula": "Bi6ZrO8(PO4)2", "space_group": "C2", "property": "refractive index and optical absorption", "method": {"name": "r²SCAN by independent particles, moved to HSE06's gap, without excitons, local fields, phonons or spin–orbit coupling", "program": "dft", "known_error": "In our tests on 54 crystals with direct gaps over 1.2 eV, it missed the refractive index measured below the gap by 3% on average, while Abbe numbers were about a quarter too high, and absorption near the edge was often only half the measured."}, "notes": ["If p, d or f levels of Bi form a band edge, spin–orbit coupling mixes them, which can brighten a weak or forbidden transition, though not one that parity forbids, and can shrink the spread between polarisations.", "The onsets share the error of HSE06's gap. In our tests on 56 compounds of Tl, Pb or Bi, HSE06 without spin–orbit coupling missed the measured gap by 0.5 eV on average, and was usually too wide.", "The remaining notes are on the crystal's structure and ground state.", "With spin–orbit coupling a gap in r²SCAN is usually too narrow, so it needn't be nearer the real one than the gap without."], "caution": "Some of these results are doubtful; see the notes after them.", "values": {"refractive_index_at_long_wavelengths": 2.13, "electronic_permittivity": 4.55, "refractive_index_at_589_nm": 2.19, "refractive_index_at_589_nm_by_polarisation": {"at 11° from a": 2.15, "along b": 2.2, "at 54° from c": 2.23}, "birefringence_at_long_wavelengths": 0.075, "birefringence_at_589_nm": 0.083, "abbe_number": 27, "onset_of_direct_absorption_at_1_per_μm_eV": 4.19, "onset_above_band_gap_eV": 0.11, "onset_of_direct_absorption_at_10_per_μm_eV": 5.17, "direct_absorption_at_589_nm_per_μm": 0, "efficiency_of_an_ideal_solar_cell_0.5_μm_thick_by_direct_absorption_percent": 0.0}, "structure": {"cell": {"a": 15.544, "b": 5.476, "c": 11.421, "beta": 132.69}, "sites": [["Bi", "4c", 0.0088, 0, 0.35], ["Bi", "4c", 0.1649, 0.4969, 0.6778], ["Bi", "4c", 0.1795, 0.5591, 0.0169], ["Zr", "2a", 0, 0.9924, 0], ["P", "4c", 0.1341, 0.4889, 0.2798], ["O", "2b", 0, 0.2511, 0.5], ["O", "2b", 0, 0.7656, 0.5], ["O", "4c", 0.0508, 0.7039, 0.1678], ["O", "4c", 0.0708, 0.2521, 0.175], ["O", "4c", 0.1402, 0.474, 0.4174], ["O", "4c", 0.1463, 0.7383, 0.8187], ["O", "4c", 0.1473, 0.232, 0.8144], ["O", "4c", 0.153, 0.9319, 0.0577], ["O", "4c", 0.2501, 0.5139, 0.3198]], "relaxed_in": "r²SCAN", "starting_structure": "a guess, made by putting other elements into another crystal's structure, and relaxing or resizing it with learned potentials"}, "ground_state": {"method": "r²SCAN", "program": "dft", "energy_above_hull_meV_per_atom": 0, "magnetic_order": "none"}, "notes_on_the_results": {"notes": ["Every transition is moved up by 0.71 eV, which makes the least direct gap 4.08 eV, as in HSE06. That is also its band gap.", "The transition across r²SCAN's least direct gap, at Γ, is weak: its Kane energy 2|p|²/m is 0.95 eV, as a mean over polarisations. The first transition at that point whose mean Kane energy is 1 eV or more lies 1.20 eV higher.", "Some polarisation reaches 1 per μm at 4.09 eV, and at 4.77 eV all of them do, a spread of 0.68 eV. The first polarisation lies at 13° from a and the last along b, 90° apart.", "Up to 11 eV, the mean ε₂, smoothed, has a peak of 7.3 at 6.6 eV.", "Spin–orbit coupling, which is left out, narrows the least direct gap by 0.31 eV, and may move the onsets by as much.", "The remaining notes are on the crystal's structure and ground state.", "Without spin–orbit coupling, a wide gap in r²SCAN of an oxide of Bi is typically within about 10% of the measured edge of absorption."]}, "run_times": {"this_property": ["HSE06 single point with band energies (25 atoms, 24 k-points, bands at 4 k-points): 1.8 min on 16 vCPUs (AMD EPYC).", "r²SCAN single point with independent-particle optics, 2 runs (25 atoms, 45 k-points): 48 s (1 k-point for the optics, 45 empty bands) and 17 min (81 empty bands) on 4 vCPUs (AMD EPYC).", "Together these used 1.7 vCPU-hours."]}}